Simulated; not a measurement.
{"formula": "CoNi3Ir2", "space_group": "Fddd", "property": "relaxed structure and formation energy", "method": {"name": "r²SCAN", "program": "dft", "known_error": "On magnetic metals in our tests, it missed measured formation enthalpies by 0.08 eV per atom and volumes by 2% on average. Its competing phases and elements may have used any of our builds. Put on one zero, their energies agreed within 0.13 meV per atom in nine of ten, but about one magnetic run in fifty ended in another state."}, "notes": ["A learned potential took the relaxation's first steps, and DFT finished it. No distortion of lower symmetry was looked for, except any that an order of spins or orbitals brings, so the crystal may be unstable against one.", "The values with spin–orbit coupling rest on a further run, with no atom moved and the spins started along c. All the others leave it out.", "The hull is built from a list of measured and predicted phases of these elements, in the same method. Most of those were relaxed by a learned potential and then loosely by DFT, which in a few left the potential's cell as it was.", "In our tests the cohesive energies of 22 transition metals missed by 0.4 eV per atom on average, and a compound carries its elements' errors in proportion.", "The states at the Fermi level are averaged over about 0.1 eV.", "A label such as Ni1 counts that element's sites, in the structure's order.", "The formation energy is relative to ferromagnetic fcc Co (lower in r²SCAN than its usual form), ferromagnetic fcc Ni and fcc Ir.", "Our list of phases has no other structure of this formula, so none was compared.", "r²SCAN puts the magnetic metals Cr, Fe and Co too low in energy beside many of their compounds, so one that has been made can seem unstable, most of all where that element is among its competing phases. In our tests, the formation energies of CoSb, Co₂P, Zr₂Co, HfCo₂, FeGe, FeSi and Cr₃Si lay about 0.1 to 0.2 eV per atom above measured ones, but those of Pt's alloys with Cr or Fe (CrPt₃, FePt, FePt₃ and Fe₃Pt) lay about as far below.", "r²SCAN can give a metal moments that are too large, or that the real one lacks, and can choose the wrong order."], "values": {"formation_energy_eV_per_atom": 0.021, "energy_above_hull_meV_per_atom": 43, "cohesive_energy_eV_per_atom": 5.47, "band_gap_eV": 0.0, "states_at_fermi_level_per_eV_per_atom": 0.94, "unenhanced_sommerfeld_coefficient_mJ_per_K2_per_mol_of_atoms": 2.21, "density_g_per_cm3": 14.28, "volume_Å3_per_atom": 12.0, "magnetic_order": "ferromagnetic", "kind_of_order_is_decided_in_this_method": true, "net_moment_μB_per_formula_unit": 5.31, "formation_energy_with_spin_orbit_eV_per_atom": 0.012, "band_gap_with_spin_orbit_eV": 0.0, "states_at_fermi_level_with_spin_orbit_per_eV_per_atom": 0.95, "dimensions_of_bonding": 3, "is_polar": false, "nearest_neighbours_Å": {"Ni–Ir": 2.53, "Co–Ir": 2.56}, "neighbours": {"Co": "6 Ir (4 at 2.56 and 2 at 2.59 Å) and 6 Ni at 2.57 Å [cuboctahedron]", "Ni1": "4 Ir at 2.56 Å, 6 Ni at 2.57 Å and 2 Co at 2.57 Å [cuboctahedron]", "Ni2": "5 Ir (1 at 2.53, 2 at 2.57 and 2 at 2.59 Å), 2 Co at 2.57 Å and 5 Ni (3 at 2.57 and 2 at 2.58 Å) [cuboctahedron]", "Ir": "7 Ni at 2.53 to 2.59 Å, 3 Co (2 at 2.56 and 1 at 2.59 Å) and 2 Ir at 2.60 Å [cuboctahedron]"}, "lowest_mixture_of_other_formulas": [{"formula": "NiIr", "space_group": "I4_1/amd", "share_of_atoms": 0.667, "formation_energy_eV_per_atom": -0.021, "structure_is_from": "Alexandria"}, {"formula": "CoNi", "space_group": "Pmma", "share_of_atoms": 0.333, "formation_energy_eV_per_atom": -0.024, "structure_is_from": "our own calculations"}], "energy_above_that_mixture_meV_per_atom": 43}, "structure": {"origin_choice": 2, "cell": {"a": 5.147, "b": 7.276, "c": 15.384}, "sites": [["Co", "8a", 0.125, 0.125, 0.125], ["Ni", "8b", 0.125, 0.125, 0.625], ["Ni", "16g", 0.125, 0.125, 0.4579], ["Ir", "16g", 0.125, 0.125, 0.2935]], "relaxed_in": "r²SCAN", "before_relaxation": {"source": "a calculated one from the Alexandria database", "space_group": "Fddd", "origin_choice": 2, "cell": {"a": 5.147, "b": 7.386, "c": 15.411}, "sites": [["Co", "8a", 0.125, 0.125, 0.125], ["Ni", "8b", 0.125, 0.125, 0.625], ["Ni", "16g", 0.125, 0.125, 0.4584], ["Ir", "16g", 0.125, 0.125, 0.2928]]}}, "run_times": {"relaxation_and_ground_state": ["The learned potential PET-OMat, first guess at the structure, which DFT may not use (12 atoms): 10 s on 4 vCPUs (AMD EPYC).", "r²SCAN single point, 11 runs (12 atoms): from 17 s (256 k-points, light settings) to 75 s (256 k-points, spin-polarised, light settings) on 4 vCPUs (Intel Xeon), summing to 7.6 min.", "r²SCAN single point, 10 runs (spin-polarised): from 21 s (24 atoms, 128 k-points, light settings) to 58 s (12 atoms, 720 k-points) on 16 vCPUs (Intel Xeon), summing to 6.4 min.", "r²SCAN relaxation, 3 runs (12 atoms, spin-polarised): from 26 s (288 k-points, 5 steps) to 49 s (252 k-points, 6 steps) on 16 vCPUs (Intel Xeon), summing to 1.9 min.", "r²SCAN single point, with its SCF unconverged (12 atoms, 256 k-points, spin-polarised, light settings): 15 min on 4 vCPUs (Intel Xeon).", "r²SCAN single point (12 atoms, 256 k-points, spin-polarised, light settings): 2.9 min on 16 vCPUs (Intel Xeon).", "r²SCAN single point with band energies (12 atoms, 720 k-points, bands at 255 k-points, spin-polarised): 65 s on 16 vCPUs (Intel Xeon).", "r²SCAN single point with density of states (12 atoms, 135 k-points, 1,080-point k-mesh for the density of states, spin-polarised): 28 s on 16 vCPUs (Intel Xeon).", "r²SCAN+SOC single point with density of states (12 atoms, 135 k-points, 1,080-point k-mesh for the density of states): 54 s on 16 vCPUs (Intel Xeon).", "Together these used 5.1 vCPU-hours."]}}